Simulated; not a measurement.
{"formula": "CdSnAsP", "space_group": "I2_12_12_1", "property": "doping limits", "method": {"name": "r²SCAN+rVV10 supercells of the charged native defects, at one k-point, corrected for their size, and set against HSE06's band edges", "program": "VASP 6.6.1, with our DFT code for the band edges and the permittivity, and pydefect 0.10.1 for the correction", "known_error": "Where two crystals' limits differed by 0.75 eV or more, the one with the lower value had reached the higher measured carrier density in 26 of 26 p-type pairs, mostly against three oxides, and 36 of 47 n-type ones, and in wide gaps the limits can be too hopeful by 0.7 eV or more."}, "notes": ["A limit is the Fermi level at which the first of these native defects costs nothing, and says nothing of whether a dopant dissolves or is shallow."], "caution": "Some of these results are doubtful; see the notes after them.", "values": {"host_band_gap_eV": 0.75, "p_type_limit_above_valence_band_eV": 0.03, "n_type_limit_below_conduction_band_eV": -0.52, "growth_for_these_limits": "the best for each doping"}, "structure": {"cell": {"a": 5.967, "b": 6.04, "c": 11.78}, "sites": [["Cd", "4c", 0, 0.25, 0.1157], ["Sn", "4c", 0, 0.25, 0.6237], ["As", "4a", 0.2479, 0, 0.25], ["P", "4b", 0.25, 0.5122, 0]], "relaxed_in": "r²SCAN+rVV10", "starting_structure": "a calculated one, made by putting other elements into a structure from the Materials Project or the Crystallography Open Database and relaxing it with the learned potential PET-OMat"}, "ground_state": {"method": "r²SCAN+rVV10", "program": "our DFT code", "energy_above_hull_meV_per_atom": 4, "magnetic_order": "none"}, "notes_on_the_results": {"notes": ["The limits are from vacancies of Cd, Sn, As and P; interstitial Cd, Sn, As and P; the antisites P on Cd, P on Sn, As on Cd, As on Sn, Cd on P, Cd on As, Sn on Cd, Cd on Sn, Sn on P and Sn on As. Net charges are in brackets, with any spin. With its electrons paired, each is taken at its usual charges, or, if it has none, at growing charges of both signs, up to one that is too great for it, and beyond 4 only as far as its ions' full charges lead. Unpaired electrons are tried where one of those states has a level for them. A listed state needn't be the defect's stable one anywhere in the gap, and at a high charge may include carriers that the host traps beside it. The supercell has 48 atoms, and its images lie 11.2 Å apart. There, at one mean-value k-point, away from Γ, VASP relaxed 116 defect structures with PBEsol, and then, with r²SCAN+rVV10, each defect's best at each charge that it held. A relaxation stops, often at its first step in the second functional, once it is predicted to gain under 4 meV more in the first or 8 meV in the second, and that gain is counted. One that runs out of steps may have up to 50 meV left. The size correction (after Kumagai and Oba) uses a static permittivity of 13.5 to 14.3 by axis, from our DFT code's perturbation theory with r²SCAN. That functional gives this crystal a direct gap of only 0.42 eV, so the permittivity is a rough one, from a coarse k-mesh that avoids the points of high symmetry.", "Aligned by the mean electrostatic potential, HSE06's valence-band top lies 0.19 eV below r²SCAN+rVV10's, and its conduction-band bottom 0.17 eV above r²SCAN+rVV10's, whose gap is 0.39 eV with the supercell's settings. These values leave out spin–orbit coupling, which narrows the ground state's gap by 0.04 eV. The chemical potentials are bounded by the crystal's competing phases, calculated in our DFT code with r²SCAN+rVV10 at 0 K. Any lower form of its own formula is ignored. These energies put the crystal 4 meV per atom above its competing phases of other formulas, which is within the functional's error, so it is taken as level with them, which narrows the chemical potentials' range or fixes them.", "p-type limit: 0.03 eV, counted from the valence-band top into the gap. With the Fermi level there, Sn on Cd (2+) costs nothing. By HSE06's edges that is too near the edge to tell whether p-type doping is hindered. This is with chemical potentials, counted from the elements at 0 K, of −0.08 eV for Cd, −0.12 eV for Sn, −0.26 eV for As and −0.23 eV for P, in equilibrium with solid CdSnAs₂ from the Materials Project, solid CdSnP₂ from the Materials Project, solid Cd₃As₂ from the Materials Project and solid CdP₂ from the Materials Project.", "In that growth, with the Fermi level at the valence-band top, the formation energies, in the order in which the donors would pin it, are −0.06 eV for Sn on Cd (2+), 0.73 eV for interstitial Cd (2+), 1.73 eV for Cd on As (3+), 1.76 eV for Cd on P (3+), 1.22 eV for Cd on P (2+, spin 1/2), 1.85 eV for As on Cd (3+), 1.24 eV for Cd on As (2+, spin 1/2), 1.87 eV for P on Cd (3+), 0.68 eV for P on Sn (+), 2.28 eV for interstitial As (3+), 3.06 eV for interstitial Sn (4+), 1.61 eV for As on Cd (2+, spin 1/2), 0.84 eV for As on Sn (+), 1.78 eV for interstitial Sn (2+), 0.91 eV for Cd on P (+), 2.91 eV for interstitial P (3+), 0.98 eV for Sn on Cd (+, spin 1/2), 0.98 eV for Cd on As (+), 2.09 eV for P on Cd (2+, spin 1/2), 2.34 eV for interstitial As (2+, spin 1/2), 2.49 eV for interstitial P (2+, spin 1/2), 1.46 eV for the As vacancy (+), 1.51 eV for the P vacancy (+), 1.67 eV for As on Cd (+), 2.06 eV for P on Cd (+), 2.16 eV for interstitial P (+), 2.21 eV for interstitial As (+) and 2.57 eV for interstitial Sn (+, spin 1/2). Where a defect costs more at a greater charge, by these energies it never takes that charge with the Fermi level in the gap. Sn on Cd (2+) has 2 P at 2.57 Å and 2 As at 2.63 Å, where Cd had 2 P at 2.57 Å and 2 As at 2.64 Å.", "n-type limit: −0.52 eV, counted from the conduction-band bottom into the gap, and so inside the band. Only with the Fermi level there would Cd on Sn (2−) cost nothing. This is with chemical potentials, counted from the elements at 0 K, of −0.45 eV for Cd, −0.09 eV for Sn, −0.09 eV for As and −0.06 eV for P, in equilibrium with solid CdSnAs₂ from the Materials Project, solid CdSnP₂ from the Materials Project, solid SnAs from the Materials Project and solid CdP₄ from the Materials Project.", "In that growth, with the Fermi level at the conduction-band bottom, the formation energies, in the order in which the acceptors would pin it, are 1.05 eV for Cd on Sn (2−), 1.28 eV for the Cd vacancy (2−), 2.79 eV for the P vacancy (3−), 3.91 eV for the Sn vacancy (4−), 2.05 eV for the P vacancy (2−, spin 1/2), 3.31 eV for the As vacancy (3−), 3.38 eV for the Sn vacancy (3−, spin 1/2), 1.20 eV for Sn on P (−), 1.26 eV for Sn on As (−), 3.87 eV for Cd on P (3−), 1.31 eV for the As vacancy (−), 1.41 eV for the P vacancy (−), 4.69 eV for Cd on As (3−), 3.52 eV for Cd on As (2−, spin 1/2), 5.82 eV for interstitial P (3−), 6.23 eV for interstitial As (3−), 4.79 eV for interstitial P (2−, spin 1/2), 2.44 eV for Cd on P (−), 5.10 eV for interstitial As (2−, spin 1/2), 2.58 eV for Cd on As (−), 2.77 eV for interstitial P (−) and 2.99 eV for interstitial As (−). Where a defect costs more at a greater charge, by these energies it never takes that charge with the Fermi level in the gap. Cd on Sn (2−) has 2 P at 2.54 Å and 2 As at 2.61 Å, where Sn had 2 P at 2.53 Å and 2 As at 2.60 Å.", "The P vacancy (3+), the P vacancy (2+), the As vacancy (3+), the As vacancy (2+), interstitial Sn (3+), Cd on P (5+), Cd on P (4+), Cd on As (5+) and Cd on As (4+) are left out, since each doesn't hold that charge here, and takes electrons from the valence band or from distant atoms. The As vacancy (2−) and Cd on P (2−) are left out, since each doesn't hold that charge here, and gives electrons to the conduction band or to distant atoms. Whether a defect holds a charge was tested only in PBEsol or r²SCAN, so a state that is left out might be held with the Fermi level between r²SCAN's band edge and HSE06's. Both limits lie beyond r²SCAN's own band edges, so such a state could pin the Fermi level sooner. A hole or an electron in a wide orbital that is made of a band's own states is taken to move with that band's edge from r²SCAN to HSE06. The formation energies above include that change, which is 0.39 eV for the P vacancy (+), 0.39 eV for the As vacancy (+), 0.39 eV for interstitial P (3+), 0.39 eV for interstitial Sn (4+), 0.19 eV for P on Cd (2+, spin 1/2), 0.39 eV for Cd on P (3+), 0.19 eV for Cd on P (2+, spin 1/2), 0.39 eV for Cd on As (3+), 0.19 eV for Cd on As (2+, spin 1/2), 0.17 eV for Sn on Cd (+, spin 1/2), 0.33 eV for the As vacancy (3−), 0.33 eV for Cd on As (3−) and 0.17 eV for Cd on As (2−, spin 1/2).", "Another form of this crystal is 2 meV per atom lower, so this one may be unstable to a distortion that this supercell can't hold.", "The remaining notes are on the crystal's structure and ground state.", "In r²SCAN+rVV10, a gap as narrow as this crystal's is often half the real one, or less."]}, "run_times": {"this_property": ["Our DFT code, r²SCAN single point, 2 runs (8 atoms): 11 s (48 k-points) and 15 s (200 k-points) on 4 vCPUs (AMD EPYC).", "Our DFT code, r²SCAN single point with band energies (8 atoms, 135 k-points, bands at 115 k-points): 12 s on 16 vCPUs (AMD EPYC).", "Our DFT code, r²SCAN single point with band energies, 2 runs (8 atoms, bands at 4 k-points): 9 s (5×5×5 k-mesh) and 16 s (135 k-points) on 4 vCPUs (AMD EPYC).", "Our DFT code, HSE06 single point (8 atoms, 75 k-points): 52 s on 16 vCPUs (AMD EPYC).", "Our DFT code, r²SCAN DFPT permittivity and Born charges with their ground state (8 atoms, 48 k-points): 4.8 min on 4 vCPUs (AMD EPYC).", "Our DFT code, r²SCAN DFPT Γ-point phonons with their ground state (8 atoms, 48 k-points): 12 min on 16 vCPUs (AMD EPYC).", "pydefect, finite-size charge corrections, 167 runs: 2 to 4 s each on 4 vCPUs (AMD EPYC), summing to 5.8 min.", "Its runs, timed or not, include those on the perfect crystal, and any on an element, but not those behind its hull of competing phases."]}}